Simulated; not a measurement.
{"formula": "Ca3CuAl3Si2", "space_group": "P-62m", "property": "electric field gradients and quadrupole couplings", "method": {"name": "r²SCAN", "program": "dft", "known_error": "In our tests on 74 crystals, 83 quadrupole couplings of various elements lay typically 10% from the measured ones, and within 25% four times in five, though small ones can be far off."}, "notes": ["The gradients are for atoms at rest. Vzz is the tensor's principal value of largest size. A coupling is the size of eQVzz/h, for the isotope's tabulated quadrupole moment Q (Stone, IAEA, INDC(NDS)-0833, 2021)."], "caution": "Some of these results are doubtful; see the notes after them.", "structure": {"cell": {"a": 6.894, "c": 4.342}, "sites": [["Ca", "3f", 0.4201, 0, 0], ["Cu", "1a", 0, 0, 0], ["Al", "3g", 0.7632, 0, 0.5], ["Si", "2d", "1/3", "2/3", 0.5]], "relaxed_in": "r²SCAN", "starting_structure": "a calculated one from the Alexandria database"}, "values": {"sites": {"Ca": {"Vzz_1e21_V_per_m2": -0.81, "asymmetry": 0.82, "isotope": "43Ca", "quadrupole_coupling_size_MHz": 0.795, "highest_NQR_line_MHz": 0.158}, "Cu": {"Vzz_1e21_V_per_m2": 1.69, "asymmetry": 0.0, "Vzz_axis": "along c", "isotope": "63Cu", "quadrupole_coupling_size_MHz": 8.99, "highest_NQR_line_MHz": 4.5}, "Al": {"Vzz_1e21_V_per_m2": -1.1, "asymmetry": 0.11, "isotope": "27Al", "quadrupole_coupling_size_MHz": 3.91, "highest_NQR_line_MHz": 1.17}, "Si": {"Vzz_1e21_V_per_m2": -5.08, "asymmetry": 0.0}}}, "ground_state": {"method": "r²SCAN", "program": "dft", "energy_above_hull_meV_per_atom": 15, "magnetic_order": "none"}, "notes_on_the_results": {"notes": ["By Löwdin's projections, Cu's d orbitals hold 9.68 electrons, and dxy + dx²−y² − (dxz + dyz)/2 − dz² is +0.06, with z along the axis of Vzz. These counts move charge from anions to cations, so they compare only between sites with like neighbours, and to about 0.03 electron. A positive imbalance makes Vzz more positive, but uneven p orbitals, which aren't counted, often outweigh it.", "At Ca, Al and Si, a coarser mesh of k-points may change the gradient by up to a quarter, or by 0.04 × 10²¹ V/m² where it is small.", "Where the asymmetry is near 1, Vzz's sign and axis say little."]}, "run_times": {"this_property": ["r²SCAN single point with electric field gradients (9 atoms, 2,736 k-points): 16 s on 16 vCPUs (AMD EPYC).", "r²SCAN single point with electric field gradients (9 atoms, 1,215 k-points): 25 s on 4 vCPUs (AMD EPYC).", "r²SCAN single point (9 atoms, 588 k-points): 20 s on 4 vCPUs (AMD EPYC).", "Together these used 7.3 vCPU-minutes."]}}